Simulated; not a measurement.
{"formula": "CsAgCeBr6", "space_group": "P-31c", "property": "relaxed structure and formation energy", "method": {"name": "r²SCAN+rVV10", "program": "dft", "known_error": "On compounds with a large volume per atom in our tests, it missed measured formation enthalpies by 0.06 eV per atom and volumes by 1.7% on average. Its competing phases and elements may have used any of our builds. Put on one zero, their energies agreed within 0.13 meV per atom in nine of ten, but about one magnetic run in fifty ended in another state."}, "notes": ["The hull is built from a list of measured and predicted phases of these elements, in the same method. Most of those were relaxed by a learned potential and then loosely by DFT, which in a few left the potential's cell as it was.", "In our tests the cohesive energies of 22 transition metals missed by 0.4 eV per atom on average, and a compound carries its elements' errors in proportion.", "The formation energy is relative to bcc Cs, fcc Ag, fcc Ce and solid Br₂.", "Our list of phases has no other structure of this formula, so none was compared.", "r²SCAN leaves the 4f electron of trivalent Ce at the Fermi level, which can make an insulator a metal. A partly filled 4f shell has several states in r²SCAN, and a calculation can end in one that is up to 0.1 eV per atom above the lowest.", "r²SCAN+rVV10 puts Cu's and Ag's filled d levels too high, so such a compound's gap is typically 1 to 2 eV too narrow, and can close."], "caution": "Some of these results are doubtful; see the notes after them.", "values": {"formation_energy_eV_per_atom": -1.523, "energy_above_hull_meV_per_atom": 62, "cohesive_energy_eV_per_atom": 3.43, "band_gap_eV": 0.73, "gap_is_direct": true, "least_direct_gap_eV": 0.73, "density_g_per_cm3": 3.95, "volume_Å3_per_atom": 40.2, "magnetic_order": "none", "dimensions_of_bonding": 3, "is_polar": false, "nearest_neighbours_Å": {"Ce–Br": 2.79, "Ag–Br": 2.84, "Cs–Br": 3.56}, "neighbours": {"Cs": "6 Br at 3.56 Å", "Ag": "6 Br at 2.84 Å [AgBr₆ octahedron, angles 87 to 94°]", "Ce": "6 Br at 2.79 Å [CeBr₆ octahedron]", "Br": "1 Ce at 2.79 Å, 1 Ag at 2.84 Å and 1 Cs at 3.56 Å"}, "lowest_mixture_of_other_formulas": [{"formula": "Cs2CeBr6", "space_group": "Fm-3m", "share_of_atoms": 0.5, "formation_energy_eV_per_atom": -1.992, "structure_is_by_analogy": true}, {"formula": "Ag3Br4", "space_group": "C2/m", "share_of_atoms": 0.259, "formation_energy_eV_per_atom": -0.397, "structure_is_by_analogy": true}, {"formula": "CeBr3", "space_group": "P6_3/m", "share_of_atoms": 0.148, "formation_energy_eV_per_atom": -2.185, "structure_is_from": "the Materials Project"}, {"formula": "CeBr4", "space_group": "I4_1/a", "share_of_atoms": 0.093, "formation_energy_eV_per_atom": -1.754, "structure_is_by_analogy": true}], "energy_above_that_mixture_meV_per_atom": 62}, "structure": {"cell": {"a": 7.044, "c": 16.837}, "sites": [["Cs", "2b", 0, 0, 0], ["Ag", "2c", "1/3", "2/3", 0.25], ["Ce", "2d", "2/3", "1/3", 0.25], ["Br", "12i", 0.0055, 0.3538, 0.6522]], "relaxed_in": "r²SCAN+rVV10", "before_relaxation": {"source": "a calculated one from the Alexandria database", "space_group": "P-31c", "cell": {"a": 7.343, "c": 16.496}, "sites": [["Cs", "2b", 0, 0, 0], ["Ag", "2c", "1/3", "2/3", 0.25], ["Ce", "2d", "2/3", "1/3", 0.25], ["Br", "12i", 0.0091, 0.3728, 0.6496]]}}, "notes_on_the_results": {"notes": ["DFT reaches this structure both by itself and after a learned potential has taken the relaxation's first steps. No distortion of lower symmetry was looked for, except any that an order of spins or orbitals brings, so the crystal may be unstable against one.", "Through its 6 Br, Ag shares edges with 3 Ce. Through its 6 Br, Ce shares edges with 3 Ag. That count leaves out Cs.", "No moments survive from a start with parallel spins.", "The band gap is direct, at a point near k = (0.66, −0.32, 0.37). The conduction bands are as low at M, to within 0.01 eV. Here k is in the reciprocal axes of the conventional cell.", "Its Ce comes out tetravalent, with no moment, which is doubtful in a compound without N, O, F or Cl: in our tests Ce was trivalent in all 30 such compounds that had a gap and a measured structure, though most of their formulas ask for that. So the real crystal, if it exists, may have moments on Ce, and then a narrower gap or none, whatever the method's usual error."]}, "run_times": {"relaxation_and_ground_state": ["The learned potential PET-MAD, first guess at the structure, which DFT may not use (18 atoms): 12 s on 4 vCPUs (Intel Xeon).", "r²SCAN+rVV10 single point, 2 runs (18 atoms, spin-polarised): 15 s (12 k-points) and 17 s (18 k-points) on 4 vCPUs (AMD EPYC).", "r²SCAN+rVV10 single point, 3 runs (18 atoms, 96 k-points): 7 to 16 s each on 16 vCPUs, summing to 35 s.", "r²SCAN+rVV10 relaxation, 5 runs (18 atoms): from 6 s (12 k-points, 4 steps) to 45 s (32 k-points, 8 steps) on 16 vCPUs, summing to 90 s.", "r²SCAN+rVV10 single point with band energies, 3 runs (18 atoms, 48 k-points): from 14 s (bands at 37 k-points) to 27 s (bands at 42 k-points) on 16 vCPUs (Intel Xeon), summing to 63 s.", "Together these used 53 vCPU-minutes."]}}